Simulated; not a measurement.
{"formula": "ScNiSb", "space_group": "F-43m", "property": "surface energy and band edges", "of": {"face": "(1 1 1)", "terminations": ["Sb, with Ni at 0.88 Å beneath it as cut", "Sc, with Ni at 0.88 Å beneath it as cut"]}, "method": {"name": "r²SCAN on a slab, with HSE06 for the band edges that are marked so", "program": "dft", "known_error": "In our tests on ten faces, ionisation energies were on average 0.4 eV off in HSE06 and 0.8 in r²SCAN, and up to 1.1 and 1.7 too low (MgO), and seven faces' affinities 0.3 and 0.4 eV off on average, and up to 0.9 and 1.2; the surface energy is untested."}, "notes": ["The slab has no spin, so any moment that Ni would take up at the face is left out.", "The band edges given are the crystal's own.", "The surface stress is rough: in our test on one face of a metal, it went from 0.8 to 1.9 N/m with the mesh and the thickness.", "The cut breaks 18.8 Sc–Sb (3.04 Å), 6.3 Ni–Sb (2.63 Å) and 6.3 Sc–Ni (2.63 Å) bonds per nm², for the two new faces together.", "The slab's two sides differ, so its energy and stress are their means, and any pair of numbers is in the order of the terminations.", "The slab is bare and stoichiometric. A learned potential (PET-OMat) chose its cut and starting positions, from which r²SCAN relaxed it, with its middle held. A reconstruction may have been missed.", "The values leave out spin–orbit coupling."], "caution": "Some of these results are doubtful; see the notes after them.", "structure": {"cell": {"a": 6.077}, "sites": [["Sc", "4a", 0, 0, 0], ["Ni", "4c", 0.25, 0.25, 0.25], ["Sb", "4b", 0.5, 0.5, 0.5]], "relaxed_in": "r²SCAN", "starting_structure": "a calculated one from the Materials Project", "slab": {"atoms": 18, "thickness_A": 21.1, "surface_cell": {"a": 4.3, "b": 4.3, "gamma": 120.0}}}, "values": {"mean_surface_energy_J_per_m2": 1.76, "ionisation_energy_eV": [4.94, 3.32], "electron_affinity_eV": [4.58, 2.96], "ionisation_energy_hse06_eV": [4.93, 3.45], "electron_affinity_hse06_eV": [4.54, 3.06], "work_function_eV": [4.97, 3.35], "mean_tensile_surface_stress_averaged_over_directions_N_per_m": 0.9, "outer_atoms_move_out_from_slab_middle_A": [{"Sb": -0.15}, {"Sc": -0.03}]}, "ground_state": {"method": "r²SCAN", "program": "dft", "energy_above_hull_meV_per_atom": 0, "magnetic_order": "none"}, "notes_on_the_results": {"notes": ["The slab has no gap, because its faces have states of their own or charge passes between them. Moments or a larger reconstruction could open a gap and lower the energy.", "HSE06 was run on a mesh that is coarse for a slab with no gap, so its band edges are less sure.", "The remaining notes are on the crystal's structure and ground state.", "Without spin–orbit coupling, a narrow gap in r²SCAN of a compound of Sb, Te, Hg or Tl can be too wide as well as too narrow."]}, "run_times": {"this_property": ["The learned potential PET-OMat, first guess at the structure, which DFT may not use (3 atoms): 9 s on 4 vCPUs (AMD EPYC).", "The learned potential PET-OMat, screening and relaxations of candidate slabs, 3 runs (at most 128 atoms): from 15 s (1 face) to 64 s (7 faces) on 16 vCPUs, summing to 1.7 min.", "r²SCAN relaxation in a fixed cell, 9 runs (cell with vacuum): from 13 s (12 atoms, 81 k-points, 3 steps) to 39 s (30 atoms, 16 k-points, 4 steps) on 16 vCPUs (AMD EPYC), summing to 4.2 min.", "r²SCAN relaxation in a fixed cell (12 atoms, 36 k-points, cell with vacuum, 4 steps): 48 s on 4 vCPUs (Intel Xeon).", "r²SCAN single point, 14 runs: from 11 s (3 atoms, 490 k-points) to 1.9 min (21 atoms, 35 k-points, cell with vacuum) on 4 vCPUs, summing to 7.9 min.", "r²SCAN single point, 8 runs (cell with vacuum): from 21 s (30 atoms, 25 k-points) to 42 s (42 atoms, 25 k-points) on 16 vCPUs (AMD EPYC), summing to 4.0 min.", "r²SCAN single point with band energies, 2 runs (cell with vacuum): 52 s (42 atoms, 25 k-points, bands at 16 k-points) and 71 s (30 atoms, 35 k-points, bands at 26 k-points) on 16 vCPUs (AMD EPYC).", "r²SCAN single point with band energies (3 atoms, 7×7×7 k-mesh, bands at 1 k-point): 4 s on 4 vCPUs (AMD EPYC).", "HSE06 single point with band energies (3 atoms, 7×7×7 k-mesh, bands at 2 k-points): 18 s on 16 vCPUs (AMD EPYC).", "HSE06 single point, 4 runs (cell with vacuum): from 80 s (12 atoms, 25 k-points) to 17 min (30 atoms, 9 k-points) on 16 vCPUs (AMD EPYC), summing to 27 min.", "Together these used 11 vCPU-hours.", "These runs were for 4 cuts of its faces together."]}}